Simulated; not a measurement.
{"film": "amorphous MgAl₂O₄", "guest": "Y", "charge": "+3", "method": "Plane-wave PAW DFT in our DFT code, at Γ, in fixed periodic cells with one added atom of the guest. Many starts were proposed by a learned potential, and r²SCAN found every structure here, with a cutoff of 330 eV, coarse grids and a held total spin. Energies are single points at those structures, with a free spin and the program's search for lower electronic states, in r²SCAN, r²SCAN+rVV10 and PBEsol at 570 eV, and in HSE06 and DD-PBE0 at 510 eV. (The cutoffs are smooth, and the program's warnings quote their upper ends, 10% higher.) Another method may prefer another site, spin or path than r²SCAN's. DD-PBE0 is PBE0 with 1/ε∞ of exact exchange, here 0.36. A full shell with a wide gap was tested for a magnetic state only in r²SCAN. There is no spin–orbit coupling, and no thermal or zero-point term. A cell's highest filled and lowest empty Kohn–Sham levels are given where they lie at the guest, shifted for its images, which can put them outside the gap.", "cells": "The film is modelled by 6 periodic cells, with no surface, which were chosen from 8 for a low energy and a wide gap. First the learned potential PET-MAD-S 1.6 quenched them from the melt at a median rate of about 60 K/ps, with springs to keep hot anions from pairing. r²SCAN, in an earlier build of our DFT code, then aged each by keeping whichever of over 100 local disturbances lowered it, and r²SCAN+rVV10 relaxed it to zero stress. This record uses 2 of them.", "check_against_measurements": "This film and charge haven't been checked. In the method's main check, which it missed, singly charged ions' barriers in SiO₂ and As₂Se₃ were about a quarter too low. Six looser comparisons were from 56% too low to 31% too high, and four disputed or doubtful measurements were missed by factors of 2 to 9.", "known_errors": "Cells' barriers scatter by a median 21% of their mean. A missed chain leaves a barrier too high, and a missed site too low. Searched twice as hard from another seed, 11 barriers under 2.8 eV moved by a mean of 7% (37% at worst). Higher ones are usually too high: 11 moved by a mean of 12% (39% at worst), mostly downwards. The RPA, at r²SCAN's structures, differed from 113 full shells' barriers by a mean of 4%, and VASP's r²SCAN from 14 barriers by 1%. In cells four times as large, 9 barriers at charge +1 moved by a mean of 1.4%, and 3 other saddles weren't found again. Real films have rarer and deeper traps, and other defects, than a few small cells do.", "film_alone": {"atoms_in_a_cell": {"Al": 30, "Mg": 15, "O": 60}, "density_g_per_cm3": 3.11, "r²SCAN_permittivity_at_Γ_as_a_median_of_three_cells": {"static": 8.49, "optical": 2.79}, "gap_at_Γ_eV": {"r²SCAN": 4.29, "r²SCAN+rVV10": 4.22, "PBEsol": 3.54, "HSE06": 5.33, "DD-PBE0": 7.17}}, "definitions": "A cell's barrier is the highest top on the lowest chain of hops found that takes the guest from its lowest site to a site at least 10 Å away, and counts from the lowest site. The search, in r²SCAN, pulled the guest from the low sites in many directions, ran elastic bands between some of them, converged the saddles that mattered, and relaxed to both sides of each. The other methods were run only at the first site and r²SCAN's one or two highest tops, so they can miss their own highest. It's that atom's own barrier, with no field and no other defect. The charge is the whole cell's, and the barrier has no correction for its images. The film's strain energy is that of its atoms as they stand, with the guest taken away, over the untouched film. Its lasting change compares the last site with the first, each emptied and relaxed. Two of the film's atoms count as bonded up to 0.33 Å over their covalent radii's sum, unless both are Si, Ge, B or P and they share two or more N, O or C neighbours. A bond is listed as broken or made only if their distance also changes by over 0.5 Å, and a metal's contacts with metals, Si or Ge aren't listed.", "this_charge's_mean_energy_over_the_stablest_at_mid-gap_eV": {"r²SCAN": 0.0, "HSE06": 0.0}, "mean_barrier_eV": {"r²SCAN": 3.97, "r²SCAN+rVV10": 3.99, "PBEsol": 3.67, "HSE06": 3.8, "DD-PBE0": 3.77}, "methods_spread_percent_of_r²SCAN's": 8, "methods_agree_on_the_cells'_order": true, "rates": {"about": "log₁₀ of the rate a second of such a move, from each method's mean barrier, with an assumed prefactor of 10¹³ a second, no field, and the film and the charge unchanged. An error of 0.2 eV is 1.5 powers of ten at 400 °C.", "100 °C": {"r²SCAN": -40.6, "r²SCAN+rVV10": -40.9, "PBEsol": -36.6, "HSE06": -38.3, "DD-PBE0": -37.9, "r²SCAN's_slowest_and_fastest_cells": [-42.7, -38.5]}, "400 °C": {"r²SCAN": -16.7, "r²SCAN+rVV10": -16.9, "PBEsol": -14.5, "HSE06": -15.5, "DD-PBE0": -15.2, "r²SCAN's_slowest_and_fastest_cells": [-17.9, -15.5]}}, "by_cell": {"cell 1": {"search": "6 paths that a learned potential proposed, 196 pulls and 12 bands met 121 sites and 29 converged saddles, in 9,732 force calls, of which the last 5,039 gained little or nothing.", "barrier_eV": {"r²SCAN": 4.12, "r²SCAN+rVV10": 4.16, "PBEsol": 3.94, "HSE06": 3.96, "DD-PBE0": 3.88}, "r²SCAN": {"lowest_site": {"film's_bonds_changed": {"broken": {"Mg–O": 4}, "made": {"Mg–O": 3}}, "neighbours_Å": "O 2.15, O 2.15, O 2.23, O 2.32, O 2.36, O 2.74, O 2.83", "guest's_Bader_charge_e": 2.26, "cell's_moment_μB": 0, "film's_strain_energy_eV": 5.88, "atoms_within_3.6_Å_of_the_guest_xyz": "O -2.08 0.41 0.37; O 1.80 0.98 -0.68; O 0.66 -0.34 2.10; O -0.98 -1.93 0.84; O -0.74 -1.47 -1.70; O 0.72 2.28 1.34; O -0.49 2.53 -1.18; Al -2.58 -1.28 0.69; Al 1.19 2.67 -0.46; Al 0.42 -2.20 1.97; O 2.88 -1.21 0.59; Mg -0.64 -3.23 -0.64; Al 0.29 1.03 3.18; O 1.09 -3.17 0.52; Al 0.55 -1.68 -2.91; Al 3.38 0.56 0.17; O 0.81 0.01 -3.36; Al -2.96 1.90 0.60; Mg -2.12 1.95 -2.16"}, "highest_top": {"distance_from_the_lowest_site_Å": 3.8, "film's_bonds_changed_since_then": {"broken": {"Al–O": 4, "Mg–O": 6}, "made": {"Al–O": 3, "Mg–O": 8}}, "neighbours_Å": "O 2.09, O 2.11, O 2.13, O 2.15, O 2.42, O 3.02", "guest's_Bader_charge_e": 2.17, "cell's_moment_μB": 0, "film's_strain_energy_eV": 8.48, "atoms_within_3.6_Å_of_the_guest_xyz": "O 1.09 -1.27 -1.25; O -1.85 -0.62 0.80; O 0.26 0.70 2.00; O -1.24 1.68 -0.51; O 1.35 1.79 -0.91; Mg 2.39 0.19 -1.31; Al -2.48 1.15 0.78; Al -1.14 -0.52 2.58; O -0.53 0.56 -2.92; Al 0.10 2.15 -2.23; Mg -0.58 -1.56 -2.64; Mg 1.19 2.87 0.77; O -0.31 -2.90 1.65"}, "hops": [{"top_eV": 3.85, "neighbours_at_the_top_Å": "O 2.06, O 2.25, O 2.30, O 2.34, O 2.39, O 2.53, O 2.72, Mg 2.75", "next_site_eV": 1.01, "neighbours_there_Å": "O 2.19, O 2.21, O 2.23, O 2.26, O 2.29, O 2.51", "guest_moves_Å": 3.2, "film's_largest_move_Å": 4.1, "lesser_sites_passed": 3}, {"top_eV": 4.12, "neighbours_at_the_top_Å": "O 2.09, O 2.11, O 2.13, O 2.15, O 2.42, O 3.02", "next_site_eV": 1.48, "neighbours_there_Å": "O 2.09, O 2.19, O 2.22, O 2.28, O 2.46, O 2.78", "guest_moves_Å": 3.7, "film's_largest_move_Å": 2.8, "lesser_sites_passed": 3}, {"top_eV": 2.58, "neighbours_at_the_top_Å": "O 2.29, O 2.29, O 2.40, O 2.44, O 2.53, O 2.57, O 2.62, O 3.04, O 3.05", "next_site_eV": 1.47, "neighbours_there_Å": "O 2.31, O 2.31, O 2.31, O 2.37, O 2.40, O 2.45, O 2.71, O 2.80", "guest_moves_Å": 2.6, "film's_largest_move_Å": 2.7, "lesser_sites_passed": 3}, {"top_eV": 3.82, "neighbours_at_the_top_Å": "O 2.10, O 2.11, O 2.17, O 2.21, O 2.30, O 2.96", "next_site_eV": 1.37, "neighbours_there_Å": "O 2.15, O 2.25, O 2.30, O 2.30, O 2.31, O 2.43, O 2.43, O 2.73", "guest_moves_Å": 4.4, "film's_largest_move_Å": 1.5, "lesser_sites_passed": 6}, {"top_eV": 3.78, "neighbours_at_the_top_Å": "O 2.17, O 2.20, O 2.26, O 2.30, O 2.36, O 2.46, O 2.68, O 2.91", "next_site_eV": 1.82, "neighbours_there_Å": "O 2.11, O 2.14, O 2.20, O 2.22, O 2.52, O 2.56, O 2.57", "guest_moves_Å": 3.9, "film's_largest_move_Å": 2.1, "lesser_sites_passed": 3}, {"top_eV": 3.12, "neighbours_at_the_top_Å": "O 2.16, O 2.17, O 2.30, O 2.32, O 2.42, O 2.74, O 2.84, O 3.07, O 3.10", "next_site_eV": 2.81, "neighbours_there_Å": "O 2.17, O 2.18, O 2.23, O 2.31, O 2.45, O 2.49, Mg 2.64, O 2.80, O 2.91", "guest_moves_Å": 1.7, "film's_largest_move_Å": 1.2}], "film's_bonds_changed_at_the_end": {"broken": {"Al–O": 2, "Mg–O": 5}, "made": {"Al–O": 1, "Mg–O": 6}}, "lasting_change_in_the_film_eV": -1.88}}, "cell 2": {"search": "4 paths that a learned potential proposed, 253 pulls and 11 bands met 99 sites and 25 converged saddles, in 10,507 force calls, of which the last 5,248 gained little or nothing.", "barrier_eV": {"r²SCAN": 3.81, "r²SCAN+rVV10": 3.82, "PBEsol": 3.4, "HSE06": 3.65, "DD-PBE0": 3.66}, "r²SCAN": {"lowest_site": {"film's_bonds_changed": {"broken": {"Al–O": 2, "Mg–O": 8}, "made": {"Al–O": 3, "Mg–O": 5}}, "neighbours_Å": "O 2.27, O 2.28, O 2.38, O 2.48, O 2.53, O 2.53, O 2.64", "guest's_Bader_charge_e": 2.3, "cell's_moment_μB": 0, "film's_strain_energy_eV": 4.77, "atoms_within_3.6_Å_of_the_guest_xyz": "O 1.26 1.87 0.22; O 2.03 -1.02 0.25; O 1.13 0.40 -2.06; O -0.22 -2.10 -1.31; O -2.28 1.06 0.24; O -0.06 0.73 2.42; O -1.41 0.25 -2.21; Al 2.19 1.63 -1.39; Al -1.70 -1.51 -2.19; Al -2.61 1.30 -1.48; O 0.45 -2.97 1.36; Mg 1.91 1.52 2.24; Al 1.98 -2.21 1.54; Mg 1.32 -1.76 -2.63; Al 0.16 -3.52 -0.27; Al 0.01 0.65 -3.47; Mg -3.45 -0.68 0.59; Al -1.56 -0.14 3.22; O -3.00 -1.64 -1.06"}, "highest_top": {"distance_from_the_lowest_site_Å": 6.0, "film's_bonds_changed_since_then": {"broken": {"Al–O": 3, "Mg–O": 7}, "made": {"Al–O": 4, "Mg–O": 11}}, "neighbours_Å": "O 2.12, O 2.19, O 2.20, O 2.31, O 2.33, O 2.93", "guest's_Bader_charge_e": 2.25, "cell's_moment_μB": 0, "film's_strain_energy_eV": 7.13, "atoms_within_3.6_Å_of_the_guest_xyz": "O -0.31 0.19 -2.09; O 0.63 -1.37 1.59; O 2.15 0.40 0.23; O -0.53 1.13 1.95; O -2.30 0.29 -0.17; Al 2.18 -0.52 1.74; Al -2.05 0.52 -1.91; O 0.94 -2.39 -1.42; Mg -1.05 -0.97 2.75; Mg 1.54 1.05 -2.48; O 0.57 3.02 -1.01; Al -2.00 2.12 1.73; O -1.49 -2.77 1.54; Al 0.29 -3.16 1.48; Al -0.08 -1.30 -3.28"}, "hops": [{"top_eV": 3.01, "top_is": "the highest point of a pull or a band, as no saddle converged", "neighbours_at_the_top_Å": "O 2.18, O 2.19, O 2.30, O 2.72, O 2.86, O 2.88, O 3.03", "next_site_eV": 0.61, "neighbours_there_Å": "O 2.35, O 2.36, O 2.38, O 2.41, O 2.42, O 2.53, O 2.77, O 2.96", "guest_moves_Å": 0.3, "film's_largest_move_Å": 0.9}, {"top_eV": 0.89, "neighbours_at_the_top_Å": "O 2.34, O 2.36, O 2.37, O 2.48, O 2.77, O 2.81, O 2.88, O 2.93, O 2.94, O 3.04", "next_site_eV": 0.68, "neighbours_there_Å": "O 2.23, O 2.33, O 2.36, O 2.39, O 2.41, O 2.47", "guest_moves_Å": 1.2, "film's_largest_move_Å": 0.3}, {"top_eV": 2.72, "neighbours_at_the_top_Å": "O 2.03, O 2.22, O 2.28, O 2.45, O 2.89, O 2.94, O 3.04, O 3.04", "next_site_eV": 1.17, "neighbours_there_Å": "O 2.04, O 2.16, O 2.20, O 2.30, O 2.84, O 2.86, O 2.89", "guest_moves_Å": 3.6, "film's_largest_move_Å": 1.9, "lesser_sites_passed": 2}, {"top_eV": 3.81, "neighbours_at_the_top_Å": "O 2.12, O 2.19, O 2.20, O 2.31, O 2.33, O 2.93", "next_site_eV": 2.3, "neighbours_there_Å": "O 2.20, O 2.24, O 2.27, O 2.28, O 2.29, O 2.36, O 2.86", "guest_moves_Å": 3.1, "film's_largest_move_Å": 2.4, "lesser_sites_passed": 1}, {"top_eV": 2.64, "neighbours_at_the_top_Å": "O 2.19, O 2.22, O 2.25, O 2.29, O 2.31, O 2.34, O 2.98", "next_site_eV": 2.46, "neighbours_there_Å": "O 2.15, O 2.24, O 2.35, O 2.41, O 2.45, O 2.47, O 2.68, Al 2.71, O 2.73, O 2.82", "guest_moves_Å": 0.7, "film's_largest_move_Å": 1.1, "lesser_sites_passed": 1}, {"top_eV": 3.42, "neighbours_at_the_top_Å": "O 2.12, O 2.21, O 2.26, O 2.30, O 2.48, O 2.61, O 2.87", "next_site_eV": 3.02, "neighbours_there_Å": "O 2.06, O 2.26, O 2.26, O 2.29, O 2.42, O 2.51, O 3.11", "guest_moves_Å": 1.4, "film's_largest_move_Å": 1.4}], "film's_bonds_changed_at_the_end": {"broken": {"Al–O": 3, "Mg–O": 6}, "made": {"Al–O": 4, "Mg–O": 7}}, "lasting_change_in_the_film_eV": 0.5}}}, "run_times": ["further relaxations at one charge, in r²SCAN at the searches' cutoff, in our DFT code, 2 runs (106 atoms): 60 to 66 s each on one H100.", "a stretch of the search for hops, in r²SCAN at the searches' cutoff, in our DFT code, 4 runs (106 atoms): 279 to 663 s each on one H100.", "searches for saddles and their ends with a learned potential, and not DFT, 4 runs (106 atoms): 641 to 716 s each on one shared H100.", "saddles from proposed paths, in r²SCAN at the searches' cutoff, in our DFT code, 2 runs (106 atoms): 58 to 121 s each on one H100.", "bands that could complete a lower chain, in r²SCAN at the searches' cutoff, in our DFT code, 2 runs (106 atoms): 29 to 38 s each on one H100.", "single points in r²SCAN, with the search for lower states, in our DFT code, 8 runs (105 to 106 atoms): 63 to 399 s each on 8 vCPUs (AMD EPYC 9755).", "single points in r²SCAN, then r²SCAN+rVV10, then PBEsol, with the search for lower states, in our DFT code, 4 runs (106 atoms): 88 to 147 s each on 8 vCPUs (AMD EPYC 9755).", "single points in HSE06, then DD-PBE0, with the search for lower states, in our DFT code, 4 runs (106 atoms): 14 to 40 s each on one H100.", "relaxations of the film with the guest taken out, in r²SCAN at the searches' cutoff, in our DFT code, 2 runs (105 atoms): 263 to 404 s each on 4 vCPUs (AMD EPYC 9755)."]}